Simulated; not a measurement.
{"property": "adsorption energy beyond DFT", "adsorbate": "MoO2Cl2", "adsorbate_name": "dichlorodioxomolybdenum", "adsorbate_formula": "Cl2MoO2", "surface": "bare Ru(0001)", "series": ["Adsorption of compounds of Mo on bare Ru(0001), changing the ligands", "Adsorption of MoO2Cl2 on the close-packed faces of bare metals, changing the metal", "Adsorption of MoO2Cl2 on the metals, nitrides and oxides that meet in selective deposition, changing the surface", "Adsorption of MoO2Cl2 on Ru(0001), changing how the surface is ended"], "definition": "The energy of the slab with one adsorbate, less those of the relaxed clean slab and the free adsorbate, so that a negative one means binding. It has no zero-point, thermal or spin–orbit term.", "slab": "The slab was cut from the bulk crystal, with 4 atomic layers. The lowest 2 are held at the bulk's places. Its cell has 64 Ru, and one adsorbate on one side, which is 0.99 per nm².", "structures": "A value beyond DFT is from single points on r²SCAN+rVV10's lattice and structures, and not at its own minimum. The structure with the adsorbate is the lowest found in which it stays whole, from poses that learned potentials proposed. Its Mo is bonded to 1 Ru of the surface; 2 of its O are each bonded to 1 Ru of the surface; 2 of its Cl are each bonded to 2 Ru of the surface.", "methods": {"RPA": "Exact exchange and the RPA's correlation on PBEsol's orbitals, with PAW, cutoffs of 570 eV for the orbitals and 200 eV for the response, and the DFT code's own corrections for that cutoff and for the mesh. It takes the whole slab, without spin, in a cell 22 Å high, with a shifted 2×2 mesh, and the free adsorbate in a box. The slab has Fermi–Dirac smearing of 0.1 eV.", "the functionals": "Plane-wave PAW DFT, with a dipole correction and Gaussian smearing of 0.2 eV, extrapolated to none. r²SCAN+rVV10 relaxed the slabs at a cutoff of 570 eV with a shifted 2×2 mesh, and their energies are single points with a shifted 3×3 mesh. rev-vdW-DF2 and vdW-DF2 each relaxed the lowest structure and its references again, with no search of its own (so a looser form may be lower in it) and with the slab scaled to its own lattice, at 510 eV (570 for vdW-DF2). The free adsorbate is in a box, at Γ with 0.01 eV of smearing. The DFT code's cutoffs are the middle of a smooth edge, and its single points have its search for lower electronic states. The slab's runs have no spin, and that with the adsorbate was tested for a magnetic state."}, "known_errors": {"beyond DFT": "This sort of face and adsorbate is unchecked against measurements. Against 16 measured energies of NH₃ and small organic molecules on Cu, Ag, Au and Pt, RPA erred by 0.12 eV (18%) on average, and missed our marks for changes between like cases; r²SCAN+rVV10 erred by 0.22 eV (31%) in the same cases. In tests of convergence alone, a finer mesh or a higher response cutoff moved the RPA by 0.01 eV (1%) on average.", "the functionals": "Against 16 measured energies of NH₃ and small organic molecules on Cu, Ag, Au and Pt, r²SCAN+rVV10 failed our check. It missed them by 0.22 eV on average (31% of their mean), always binding too strongly, and changes between like cases by 0.22 eV (42%). The other methods' errors in the energies were 11% in rev-vdW-DF2, 34% in vdW-DF2 and 55% in RPBE (4 cases). None of those adsorbates had Cl or Mo. Against the RPA on its own structures, on Cu, Ru, Mo and TiN, r²SCAN+rVV10 bound molecules more strongly by 0.42 eV on average (44%, in 38 cases), and atoms and radicals by 0.45 eV (12%, in 17). rev-vdW-DF2 did so by 21% and 13%. In 70 random cases, two searches that were at least as thorough as this one differed by over 0.05 eV in five (by up to 1.2 eV, or about 50%), and in a sixth only one of them found a minimum with the molecule whole. So a lower structure is missed in a few per cent or more. In 25 cases, 1.3 to 2 times the area moved the energy by 0.02 eV on average (1%), and 0.19 at most. On ten metallic faces two more held layers moved CO's and O's energies by 0.06 eV on average (2%), and by 0.13 at most."}, "notes": ["In r²SCAN+rVV10 the search also met a lower product of a reaction, so the whole adsorbate is at best metastable."], "doubts": ["Some of these results are doubtful; see the notes after them."], "adsorption_energy_eV": {"RPA": -3.19, "r²SCAN+rVV10": -3.69, "rev-vdW-DF2": -3.21, "vdW-DF2": -1.99}, "agreement": "All the methods agree on the sign.", "structure": {"about": "In Å, from the slab's nearest atom, with z along the outward normal.", "cell_ang": [[10.788, 0.0, 0.0], [-5.394, 9.343, 0.0], [0.0, 0.0, 27.0]], "adsorbate": ["Mo -1.40 -1.23 1.95", "O -2.82 -0.16 2.08", "O 0.01 -0.14 2.07", "Cl 0.32 -3.29 2.10", "Cl -3.13 -3.30 2.09"], "nearest_atoms_of_the_slab": ["Ru 0.00 0.00 0.00", "Ru -2.81 0.00 0.00", "Ru -1.41 -2.35 -0.22", "Ru -4.14 -2.42 -0.06", "Ru 1.32 -2.41 -0.06", "Ru -2.77 -4.68 -0.07", "Ru -0.04 -4.68 -0.07", "Ru 2.66 -0.01 -0.10", "Ru -5.47 -0.01 -0.09", "Ru -5.49 -4.73 -0.10", "Ru 2.67 -4.72 -0.10", "Ru 1.30 2.32 -0.09", "Ru -4.11 2.31 -0.10", "Ru -1.41 2.34 -0.09"]}, "notes_on_the_results": {"doubts": ["It counts as whole, but has 2 Mo–Cl bonds stretched by over 18%, and so has gone part of the way to a reaction."]}, "run_times": ["the RPA on PBEsol's orbitals, in the DFT code, 2 runs (64 to 69 atoms): 150 to 156 s each on one H200.", "the RPA on PBEsol's orbitals, for the free adsorbate, in the DFT code (5 atoms): 26 s on one H200."]}